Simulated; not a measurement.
{"property": "capture of carriers at a defect's level", "host": "α-Al₂O₃", "formula": "Al2O3", "space_group": "R-3c", "defect": "C on a site of O next to Ca on a site of Al", "symbol": "C_O–Ca_Al", "level": "(-1/-2)", "series": ["Capture at the levels of C_O–Ca_Al in α-Al₂O₃", "Capture at the (-1/-2) level of C_O in α-Al₂O₃, alone and with a neighbouring defect", "Capture at the (-1/-2) level of Ca_Al in α-Al₂O₃, alone and with a neighbouring defect"], "method": "Every value is calculated by DFT, and not measured, in our plane-wave PAW DFT code. Each is under its method's name: the screened hybrid HSE06; DD-r²SCAN, which is r²SCAN with a share of 1/ε∞ = 0.322 of unscreened exact exchange; the middle-range hybrid HISS; or plain r²SCAN, whose gap is too narrow. The cell has 190 sites, on r²SCAN's lattice, with one mean-value k-point and smooth cutoffs centred on 510 eV (HSE06 and HISS) and 540 eV (DD-r²SCAN and r²SCAN). Each charge's start came from a search of many sites, shapes and spins in r²SCAN and HSE06, on an earlier build. HSE06 relaxed those starts. To find two states that a downhill path joins, one charge's structure is then given the other charge and relaxed. Each method relaxed both states at those spins, and followed each along the line through the minima, with closed shells kept unpolarised. Lower electronic states were searched for at both minima's structures, and not at the other points. The points take a looser SCF tolerance than the default, which moved a test's energy by under 0.2 meV. Where the carrier leaves its orbital on the defect, the difference of the two curves is extended as a straight line. Levels have Kumagai and Oba's correction (Phys. Rev. B 89, 195205), and count from that method's own band edges. The ions beyond the cell are added, as a second vibration that a point charge displaces, to the relaxation energies, Huang–Rhys factors, light, barriers and cross-sections. Cross-sections follow Alkauskas, Yan and Van de Walle (Phys. Rev. B 90, 075202), on each method's anharmonic curves. All take HSE06's electron–phonon coupling with the bands within 26 meV of the edge, uncorrected for the cell's charge, and a point charge's Sommerfeld factor at HSE06's harmonic mean mass. That analysis is by our own code. There is no spin–orbit coupling, dispersion term, vibrational entropy or narrowing of the gap by vibrations.", "lab_check": {"result": "This kind missed most of the marks that were set before it was compared with measurements. Only its levels passed. The figures are HSE06's, mostly for Si, Ge and GaN, and no gate oxide or silicon nitride was checked.", "levels": "Passed in HSE06 and DD-r²SCAN, and missed in the other two. 55 of 57 were found, and missed by 0.13 eV on average (10% of the gap), and by up to 0.67. DD-r²SCAN's missed by 0.13, HISS's by 0.18 and r²SCAN's by 0.28. Differences within a host missed by 0.14 eV, which is 90% of their mean size, though those over 0.2 eV had the right sign in 93% of pairs. The only three in oxides (Ga₂O₃ and ZnO) were all about 0.4 eV too shallow (34 to 71% of their depth). HSE06's gaps of GaN and AlN are 8% too narrow, and the other hybrids' 5 to 16% too wide. Oxides' gaps may be further off.", "relaxation_energies": "Missed. 20 were too large by 0.17 eV on average (53% of the measured mean), as an offset and not a factor, and the other hybrids' were larger still. In GaN about 0.07 eV of that comes from how the measured ones are defined. Changes within a host were good to 28%, and those over 0.1 eV had the right sign in 96% of pairs. Ten phonon energies were 37% too low, largely as they leave out the ions beyond the cell.", "light": "Missed. All 16 energies were too low, by 0.45 eV on average (17%; DD-r²SCAN's missed by 12% and HISS's by 11%) and by up to 1.3 in ZnO, though changes over 0.2 eV within a host all had the right sign. Ten widths in GaN were within 11% on average, but their order was unreliable.", "cross_sections": "Missed badly. 30 of 44 got a value. The 16 that release under three times their relaxation energy were off by a median factor of 10, and by up to 10⁵. The other 14 were off by a median factor of about 6,000, and by up to 10¹⁰ or more, nearly all too low, as were all 7 at attractive centres.", "barriers": "Missed. The cross-sections' own had a value for only 11, which missed by 0.02 eV on average, or as much as their size. Of the 16 classical barriers on the curves, 8 were under 0.1 eV, and the rest were 0.12 to 2.3 eV. So a high barrier or a small cross-section here doesn't show that the real capture is slow."}, "known_error": "A random sample, of 69 levels of 25 defects, was repeated in HSE06 in a cell about twice as large, at one k-point. In gaps over 2 eV the levels moved by 0.3% of the gap on average, the relaxation energies by 1.5% of their mean and the barriers by 5% of theirs. In narrower gaps those were 1.3%, 7% and 27%, the last mostly in a few cases. Cross-sections typically moved under twofold, but at worst by over 10⁵ (in Ge). By the later, fuller set of those repeats, about one in nine distances between the minima, and one in seven Huang–Rhys factors, moved by 10% or more. Searching 26 crossings in all coordinates changed their barriers by about 20% of their mean, and lowered 5 by over 0.1 eV. In a small cell, VASP's HSE06 repeated 172 sums of the two relaxation energies to 0.3% of their mean in the wider gaps, and to 0.5% in the narrower. In one more it ended in another electronic state, and was 55% higher. A barrier that rests on an extended curve is rough. Searching 61 defects again, with three times the random moves, found a lower state at 7 of their 183 stable charges (4%).", "definitions": "Q is the mass-weighted distance along the straight line from the higher charge's minimum (x = 0) to the lower's (x = 1). A charge's relaxation energy is its energy at the other's structure above its own minimum. Its phonon energy is from the cell's curvature along Q about that minimum, and its Huang–Rhys factor counts the phonons in its relaxation. A barrier on the curves is the least classical energy at which the two states meet, with the carrier at its band's edge. Tunnelling or a crossing off the line can make a real activation energy far lower, and a repulsive centre's field adds to it. Marcus's is (released − λ)²/4λ, for the mean relaxation energy λ, where the two are within twofold. A capture is inverted if it releases more than the final charge's relaxation energy. Light's energies are vertical ones, between the level and that band's edge. They're given where they lie in the gap and both charges keep the carrier on the defect, and don't show that it glows. A width is at half height, for a Gaussian. It takes one vibration along the line for all those in the cell, and so is narrower than they would give wherever soft and stiff ones both take part. A cross-section is for direct capture by many phonons alone, into one final structure, and is the coefficient over √(3kT/m), with the density-of-states mass. It leaves out capture through excited or hydrogen-like states, other vibrations, Auger capture and light, so a real one can be far larger. The carrier is taken to be in its band, though many oxides trap holes by themselves. A host's atom between the sites, with an empty site beside it, has sometimes just swung aside by about 1 Å, with its bonds whole. A small v is a vacancy.", "notes_with_values_in_HSE06_unless_they_name_another_method": ["Some of these results are doubtful; see the notes after them."], "band_gap_eV": {"HSE06": 8.11, "DD-r²SCAN": 10.15, "HISS": 9.45, "r²SCAN": 7.15}, "level_above_valence_band_eV": {"HSE06": 4.69, "DD-r²SCAN": 5.86, "HISS": 5.4, "r²SCAN": 3.95}, "distance_between_the_minima_u½Å": {"HSE06": 1.52, "DD-r²SCAN": 1.55, "HISS": 1.55, "r²SCAN": 1.52}, "longest_move_of_an_atom_Å": {"HSE06": 0.12, "DD-r²SCAN": 0.12, "HISS": 0.12, "r²SCAN": 0.12}, "part_of_each_relaxation_energy_from_ions_beyond_the_cell_eV": 0.39, "states": [{"charge": -1, "net_spin_μB": 2, "structure_in_HSE06": "One C lies on a 4-fold site of O, with 3 Al at 1.91 to 2.08 Å and 1 Ca at 2.34 Å. One Ca lies on a 6-fold site of Al, with 5 O at 2.07 to 2.34 Å and 1 C at 2.34 Å. Those two atoms are 2.34 Å apart.", "relaxation_energy_eV": {"HSE06": 1.35, "DD-r²SCAN": 1.43, "HISS": 1.44, "r²SCAN": 1.31}, "phonon_energy_meV": {"HSE06": 59, "DD-r²SCAN": 60, "HISS": 60, "r²SCAN": 58}, "Huang_Rhys_factor": {"HSE06": 20.0, "DD-r²SCAN": 21.0, "HISS": 21.0, "r²SCAN": 20.0}}, {"charge": -2, "net_spin_μB": 1, "structure_in_HSE06": "One C lies on a 4-fold site of O, with 3 Al at 1.86 to 1.93 Å and 1 Ca at 2.25 Å. One Ca lies on a 6-fold site of Al, with 5 O at 2.09 to 2.30 Å and 1 C at 2.25 Å. Those two atoms are 2.25 Å apart.", "relaxation_energy_eV": {"HSE06": 1.39, "DD-r²SCAN": 1.47, "HISS": 1.48, "r²SCAN": 1.36}, "phonon_energy_meV": {"HSE06": 61, "DD-r²SCAN": 62, "HISS": 62, "r²SCAN": 60}, "Huang_Rhys_factor": {"HSE06": 20.0, "DD-r²SCAN": 21.0, "HISS": 21.0, "r²SCAN": 20.0}}], "electron_capture": {"reaction": "C_O–Ca_Al(-1) + e⁻ → C_O–Ca_Al(-2)", "centre": "repulsive", "energy_released_eV": {"HSE06": 3.43, "DD-r²SCAN": 4.29, "HISS": 4.04, "r²SCAN": 3.21}, "barrier_on_the_curves_eV": {"HSE06": 0.75, "DD-r²SCAN": 1.39, "HISS": 1.13, "r²SCAN": 0.63}, "Marcus's_barrier_eV": {"HSE06": 0.77, "DD-r²SCAN": 1.39, "HISS": 1.14, "r²SCAN": 0.66}, "emitted_light_eV": {"HSE06": 2.04, "DD-r²SCAN": 2.82, "HISS": 2.56, "r²SCAN": 1.84}, "its_width_at_0_K_eV": {"HSE06": 0.75, "DD-r²SCAN": 0.77, "HISS": 0.78, "r²SCAN": 0.74}, "absorbed_light_that_frees_the_carrier_eV": {"HSE06": 4.78, "DD-r²SCAN": 5.72, "HISS": 5.48, "r²SCAN": 4.51}, "direct_multiphonon_cross_section_at_300_K_cm²": {"HSE06": 2.8e-24, "DD-r²SCAN": "under 1e-24", "HISS": "under 1e-24", "r²SCAN": 1.8e-23}, "in_HSE06": {"coupling_eV_per_u½Å": 0.0057, "coupling_taken_at": "C_O–Ca_Al(-2)", "Sommerfeld_factor_at_300_K": 0.011, "coefficient_at_300_K_cm³_per_s": 5.3e-17, "cross_section_cm²": {"150 K": "under 1e-24", "450 K": 2.1e-23}, "its_activation_energy_near_300_K_eV": 0.11}}, "hole_capture": {"reaction": "C_O–Ca_Al(-2) + h⁺ → C_O–Ca_Al(-1)", "centre": "attractive", "energy_released_eV": {"HSE06": 4.69, "DD-r²SCAN": 5.86, "HISS": 5.4, "r²SCAN": 3.95}, "barrier_rests_on_an_extended_curve_in": "HSE06, DD-r²SCAN, HISS and r²SCAN", "barrier_on_the_curves_eV": {"HSE06": 2.46, "DD-r²SCAN": "over 2.5", "HISS": "over 2.5", "r²SCAN": 1.64}, "Marcus's_barrier_eV": {"HSE06": 2.0, "DD-r²SCAN": "over 2.5", "HISS": "over 2.5", "r²SCAN": 1.28}, "emitted_light_eV": {"HSE06": 3.34, "DD-r²SCAN": 4.43, "HISS": 3.96, "r²SCAN": 2.64}, "its_width_at_0_K_eV": {"HSE06": 0.73, "DD-r²SCAN": 0.76, "HISS": 0.76, "r²SCAN": 0.72}, "absorbed_light_that_frees_the_carrier_eV": {"HSE06": 6.08, "DD-r²SCAN": 7.32, "HISS": 6.88, "r²SCAN": 5.31}, "doubts_on_the_cross_section": "In HSE06 the capture releases over three times its relaxation energy, where one vibration gives far too little, and other routes usually take over. An attractive centre often captures much faster through its hydrogen-like states.", "direct_multiphonon_cross_section_at_300_K_cm²": {"HSE06": "under 1e-24", "DD-r²SCAN": "under 1e-24", "HISS": "under 1e-24", "r²SCAN": 7.9e-24}, "in_HSE06": {"coupling_eV_per_u½Å": 0.011, "coupling_taken_at": "C_O–Ca_Al(-1)", "Sommerfeld_factor_at_300_K": 31.0}}, "agreement_between_methods": {"the_level_lies": {"in the gap's upper half": "HSE06, DD-r²SCAN, HISS and r²SCAN"}, "the_lower_barrier_on_the_curves_is": {"the electron's": "HSE06, DD-r²SCAN, HISS and r²SCAN"}, "the_electron's_capture_is": {"inverted": "HSE06, DD-r²SCAN, HISS and r²SCAN"}, "the_hole's_capture_is": {"inverted": "HSE06, DD-r²SCAN, HISS and r²SCAN"}, "range_of_λ_among_the_hybrids_as_percent_of_its_mean": 6}, "atoms_in_HSE06": {"orbital_that_takes_the_carrier": "By Löwdin's projections at x = 0.5 and one k-point, which can make like atoms differ, it has 65% on C1 (mostly p), 6% on Al3 (mostly p) and 6% on Al2 (mostly p), and 1% on the half of the atoms that is furthest from the defect.", "bonds_and_near_distances_that_change_most_Å_from_-1_to_-2": ["Al3–C1 2.084 → 1.935", "Al2–O7 1.976 → 2.083", "C1–Ca1 2.337 → 2.246", "Al1–O8 1.896 → 1.981", "Al2–C1 1.940 → 1.862", "Al4–O6 1.958 → 1.897"], "columns": "atom | place at x = 0, in Å from the defect's middle | move to x = 1, in Å | moments at x = 0 and 1, in μB | Bader charges likewise", "nearest_atoms": ["C1 | -0.37 -0.72 0.84 | 0.01 0.07 0.05 | 1.22 0.60 | -1.61 -2.24", "Ca1 | 0.37 0.72 -0.84 | 0.01 -0.01 0.10 | 0.11 0.09 | 1.51 1.49", "Al1 | 0.44 -2.13 -0.16 | -0.06 0.07 0.07 | 0.07 0.05 | 2.55 2.54", "Al2 | -2.12 -0.58 1.69 | 0.02 -0.05 -0.10 | 0.11 0.05 | 2.55 2.53", "O1 | 1.44 2.39 -1.45 | 0.00 -0.01 -0.01 | 0.01 0.01 | -1.68 -1.68", "O2 | 1.24 -1.04 -1.52 | -0.01 0.02 0.00 | 0.00 0.00 | -1.68 -1.69", "O3 | -1.62 0.87 -1.44 | 0.02 0.01 -0.01 | 0.01 0.01 | -1.68 -1.69", "Al3 | 0.31 0.81 2.08 | -0.01 -0.04 -0.04 | 0.11 0.04 | 2.57 2.55", "O4 | 1.87 0.80 0.87 | 0.10 0.07 0.02 | 0.05 0.00 | -1.67 -1.70", "O5 | -0.46 2.07 0.86 | -0.01 0.06 -0.01 | 0.02 0.01 | -1.69 -1.70", "O6 | 1.26 -0.61 2.94 | 0.05 0.00 0.04 | 0.05 0.02 | -1.72 -1.73", "O7 | -1.34 0.66 3.01 | 0.00 0.01 0.02 | 0.00 0.00 | -1.73 -1.73", "O8 | 1.10 -3.40 -1.41 | -0.02 0.02 0.01 | 0.00 0.00 | -1.72 -1.72", "Al4 | 2.72 -0.62 4.25 | 0.01 0.00 0.00 | 0.00 0.00 | 2.59 2.58"]}, "curves_in_HSE06": {"columns": "x | Q in u½Å | the cell's energy in eV above its own minimum, of C_O–Ca_Al(-1) | of C_O–Ca_Al(-2). Brackets mark a point that the curve leaves out, as one charge's electrons are changing their state there or before it, and a dash one that wasn't obtained.", "points": ["-1.66 | -2.53 | 2.598 | (6.592)", "-1.22 | -1.85 | 1.399 | 4.695", "-0.79 | -1.21 | 0.599 | 3.129", "-0.38 | -0.58 | 0.139 | 1.883", "0.00 | 0.00 | 0.000 | 0.996", "0.25 | 0.38 | 0.060 | 0.565", "0.50 | 0.76 | 0.239 | 0.253", "0.75 | 1.14 | 0.537 | 0.064", "1.00 | 1.52 | 0.956 | 0.000", "1.37 | 2.09 | 1.797 | 0.143", "1.76 | 2.68 | 2.944 | 0.605", "2.15 | 3.27 | (4.348) | 1.406", "2.55 | 3.89 | – | 2.608"]}, "repeats": {"HSE06_in_80_sites_at_one_k_point": {"level_above_valence_band_eV": 4.73, "distance_u½Å": 1.44, "relaxation_energies_eV": [1.36, 1.4], "barriers_eV": {"electron": 0.7, "hole": 2.47}, "sum_of_that_cell's_own_two_relaxation_energies_at_those_structures_eV": {"HSE06 in our DFT code": 1.714, "HSE06 in VASP 6.6.1, at 600 eV": 1.718, "the RPA on HSE06's orbitals, in our DFT code, for which one k-point is rough, above all in a narrow gap": 1.756}}, "HSE06_in_380_sites_at_one_k_point": {"level_above_valence_band_eV": 4.69, "distance_u½Å": 1.56, "relaxation_energies_eV": [1.34, 1.38], "barriers_eV": {"electron": 0.76, "hole": 2.5}, "cross_sections_at_300_K_cm²": {"electron": 1.6e-24, "hole": "under 1e-24"}}}, "host_crystal": {"primitive_cell_Å": ["-4.7596 0.0000 0.0000", "2.3798 -4.1219 0.0000", "-2.3798 1.3740 4.3321"], "supercell_matrix": [[-2, -3, -1], [0, 2, -1], [3, 0, -1]], "nearest_image_Å": 12.7, "means_over_directions_in_r²SCAN": {"optical_permittivity": 3.1, "static_permittivity": 10.1, "mean_longitudinal_optical_phonon_meV": 108}, "masses_of_one_band_and_valley_in_HSE06": {"electron": {"density_of_states": 0.38, "harmonic_mean": 0.38}, "hole": {"density_of_states": 2.1, "harmonic_mean": 0.9}}}, "notes_on_the_results": {"notes_with_values_in_HSE06_unless_they_name_another_method": ["At the other charge's structure C_O–Ca_Al(-1) has a lower electronic state than the one whose values are given: by 0.09 eV in HSE06 (net spin 0 μB), 0.07 eV in DD-r²SCAN (net spin 0 μB), 0.07 eV in HISS (net spin 0 μB) and 0.11 eV in r²SCAN (net spin 0 μB).", "In the search for starts this pair at -2 lay above its separated parts at every Fermi level, so there it isn't bound, and would last only while they can't move."]}, "run_times": ["HSE06 relaxation and search for lower electronic states in our DFT code, 3 runs (190 atoms): 20 to 25 s each on one H100.", "HSE06 in our DFT code: both charges' relaxations, the points of both curves, and the searches for lower electronic states, 3 runs (80 to 380 atoms): 101 to 637 s each on one H100.", "HSE06 relaxation of the perfect supercell, and band edges in the primitive cell, in our DFT code, 3 runs (80 to 380 atoms): 9 to 22 s each on one H200.", "HSE06 electron–phonon couplings with the band edges in our DFT code, 2 runs (190 to 380 atoms): 140 to 480 s each on one H100.", "DD-r²SCAN in our DFT code: both charges' relaxations, the points of both curves, and the searches for lower electronic states (190 atoms): 369 s on one H100.", "DD-r²SCAN relaxation of the perfect supercell, and band edges in the primitive cell, in our DFT code (190 atoms): 14 s on one H200.", "HISS in our DFT code: both charges' relaxations, the points of both curves, and the searches for lower electronic states (190 atoms): 327 s on one H100.", "HISS relaxation of the perfect supercell, and band edges in the primitive cell, in our DFT code (190 atoms): 28 s on one H200.", "r²SCAN in our DFT code: both charges' relaxations, the points of both curves, and the searches for lower electronic states (190 atoms): 910 s on 32 vCPUs (Intel Xeon 6975P-C).", "r²SCAN relaxation of the perfect supercell, and band edges in the primitive cell, in our DFT code (190 atoms): 12 s on 32 vCPUs (AMD EPYC).", "two points in the RPA on HSE06's orbitals in our DFT code, in the small cell, 2 runs (80 atoms): 118 to 119 s each on one H100."]}